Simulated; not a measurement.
{"formula": "Ca2MgPd2", "space_group": "Immm", "property": "Bader charges", "method": {"name": "r²SCAN, with Bader's analysis of the density", "program": "our DFT code", "known_error": "In our tests on over 100 crystals, our DFT code's and VASP's mean charges of an element differed by 0.01 e in the median, and by about 0.3 e at most, in perchlorates, where our DFT code's match a calculation with all the electrons."}, "notes": ["A Bader charge is not an oxidation state: in a salt it's usually smaller, and in an alloy it also counts how the atoms share the space.", "Our own script averages the atoms' charges, and gives any maximum of the density on a bond between two like atoms of a non-metal or metalloid to those atoms.", "Electrons between the atoms, as in an electride, count as an atom's unless the density has a maximum there."], "structure": {"cell": {"a": 4.309, "b": 5.91, "c": 8.891}, "sites": [["Ca", "4i", 0, 0, 0.3003], ["Mg", "2b", 0, 0.5, 0.5], ["Pd", "4g", 0, 0.2653, 0]], "relaxed_in": "r²SCAN", "starting_structure": "a calculated one from the Materials Project"}, "values": {"mean_charges_e": {"Ca": 1.33, "Mg": 1.22, "Pd": -1.94}, "mean_basin_volumes_Å3": {"Ca": 15.1, "Mg": 10.7, "Pd": 36.1}}, "ground_state": {"method": "r²SCAN", "program": "our DFT code", "energy_above_hull_meV_per_atom": 0, "magnetic_order": "none"}, "run_times": {"this_property": ["Our DFT code, r²SCAN single point with Bader charges (5 atoms, 864 k-points): 9 s on 4 vCPUs (AMD EPYC)."]}}